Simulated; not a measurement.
{"formula": "Cs3TlV2Cl9", "space_group": "C2/m", "property": "electric field gradients and quadrupole couplings", "method": {"name": "r²SCAN+U+rVV10 (U = 1 eV on V)", "program": "dft", "known_error": "In our tests on 74 crystals, none a known magnet or with a U, 83 quadrupole couplings lay typically 10% from the measured ones, but small ones can be far off, and in four salts with nearly degenerate d orbitals Fe's Mössbauer splittings were mostly 1.6 to 3 times too large."}, "notes": ["The gradients are for atoms at rest. Vzz is the tensor's principal value of largest size. A coupling is the size of eQVzz/h, for the isotope's tabulated quadrupole moment Q (Stone, IAEA, INDC(NDS)-0833, 2021). A site's number counts its element's sites in the structure's order.", "Spin–orbit coupling is left out, which can move the gradients at and beside Tl. In our tests it moved some heavy elements' by next to nothing, and Bi's in Bi₂Se₃ by over half.", "We haven't compared a gradient at Tl with measurement, so the known error doesn't cover it.", "The gradients are those of the magnetic state, whose order, uneven filling of the orbitals or slight distortion can give a site a gradient or an asymmetry that the structure's symmetry forbids. Where it makes a site's atoms differ, the largest is given. An NQR line leaves out the hyperfine field of that order, which would split it.", "The remaining notes are on the crystal's structure and ground state.", "In our tests on five chlorides and bromides, the gap in r²SCAN with a U was up to 1.5 eV too narrow.", "r²SCAN+U+rVV10 can choose the wrong magnetic order, or give one to a crystal that really has none.", "With a U, an order of the d orbitals can distort a crystal far more than it really does."], "caution": "The crystal's structure or ground state is in some doubt; see the notes after the results.", "values": {"sites": {"Cs1": {"Vzz_1e21_V_per_m2": -1.23, "asymmetry": 0.63, "isotope": "133Cs", "quadrupole_coupling_size_MHz": 0.102, "highest_NQR_line_MHz": 0.021}, "Cs2": {"Vzz_1e21_V_per_m2": 2.44, "asymmetry": 0.12, "isotope": "133Cs", "quadrupole_coupling_size_MHz": 0.203, "highest_NQR_line_MHz": 0.043}, "Tl": {"Vzz_1e21_V_per_m2": -4.47, "asymmetry": 0.15}, "V": {"Vzz_1e21_V_per_m2": -3.72, "asymmetry": 0.13, "isotope": "51V", "quadrupole_coupling_size_MHz": 4.68, "highest_NQR_line_MHz": 1.0}, "Cl1": {"Vzz_1e21_V_per_m2": 10.7, "asymmetry": 0.49, "Vzz_axis": "towards a neighbouring V", "isotope": "35Cl", "quadrupole_coupling_size_MHz": 21.2, "highest_NQR_line_MHz": 11.0}, "Cl2": {"Vzz_1e21_V_per_m2": 11.9, "asymmetry": 0.07, "Vzz_axis": "towards a neighbouring V", "isotope": "35Cl", "quadrupole_coupling_size_MHz": 23.5, "highest_NQR_line_MHz": 11.8}, "Cl3": {"Vzz_1e21_V_per_m2": 8.99, "asymmetry": 0.19, "Vzz_axis": "towards a neighbouring V", "isotope": "35Cl", "quadrupole_coupling_size_MHz": 17.8, "highest_NQR_line_MHz": 8.94}, "Cl4": {"Vzz_1e21_V_per_m2": 9.24, "asymmetry": 0.07, "Vzz_axis": "towards a neighbouring V", "isotope": "35Cl", "quadrupole_coupling_size_MHz": 18.3, "highest_NQR_line_MHz": 9.13}}}, "structure": {"cell": {"a": 12.593, "b": 7.352, "c": 9.339, "beta": 90.4}, "sites": [["Cs", "2a", 0, 0, 0], ["Cs", "4i", 0.3321, 0, 0.3369], ["Tl", "2c", 0, 0, 0.5], ["V", "4i", 0.3355, 0, 0.852], ["Cl", "2b", 0, 0.5, 0], ["Cl", "4e", 0.25, 0.25, 0], ["Cl", "4i", 0.1813, 0, 0.7044], ["Cl", "8j", 0.0889, 0.2703, 0.297]], "relaxed_in": "r²SCAN+U+rVV10 (U = 1 eV on V)", "starting_structure": "a calculated one from the Alexandria database"}, "ground_state": {"method": "r²SCAN+U+rVV10", "program": "dft", "energy_above_hull_meV_per_atom": 49, "magnetic_order": "antiferromagnetic"}, "notes_on_the_results": {"notes": ["By Löwdin's projections, Cl1's p orbital along the axis of Vzz holds 1.75 electrons, and the two across it 1.87 each on average; Cl2's p orbital along the axis of Vzz holds 1.75 electrons, and the two across it 1.89 each on average; Cl4's p orbital along the axis of Vzz holds 1.72 electrons, and the two across it 1.88 each on average. These counts move charge from anions to cations, so they compare only between sites with like neighbours, and to about 0.03 electron. In our tests an imbalance of under 0.2 electron followed the gradient poorly.", "The remaining notes are on the crystal's structure and ground state.", "The crystal's relaxation began in space group P-3m1 with 15 atoms in the primitive cell, and didn't keep that symmetry.", "The electrons with a U may settle in several states, and this is the lowest that a search found in this cell."]}, "run_times": {"this_property": ["r²SCAN+U+rVV10 single point with electric field gradients (30 atoms, 144 k-points, spin-polarised): 55 s on 16 vCPUs (AMD EPYC).", "r²SCAN+U+rVV10 single point (30 atoms, 144 k-points, spin-polarised): 2.3 min on 16 vCPUs (Intel Xeon).", "Together these used 51 vCPU-minutes."]}}